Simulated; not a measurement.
{"material": "amorphous SiO₂/largely crystalline HfO₂ with an oxide layer of 50% Ra and 50% Th", "family": "dipole layers between amorphous silica and largely crystalline hafnia", "design": {"dopant": "Ra", "codopant": "Th", "share": 50}, "added_cations_1e14_per_cm2": {"Ra": 3.63, "Th": 3.63}, "method": "Learned potentials made this structure. NEP89 quenched the two films, and PET-MAD relaxed them, and then, with every mass set to 25 u, melted the middle of the stack at 5000 K, held it at 3200 K for 4.5 ps, cooled it to 1400 K in 9 ps and then to 100 K, and relaxed it. r²SCAN at 500 eV (PAW, Γ point, dipole correction) then relaxed it for up to 12 steps, towards 0.12 eV/Å. Atoms tagged 0 stayed where the potentials put them, and those tagged 2 moved as one body. The undoped stacks' and crystalline oxides' values were calculated beforehand in the DFT code, with the same PAW files. A threshold shift is the vacuum step of a blank, which is the same stack with a layer of HfO₂, less this stack's.", "check_against_measurements": "This method missed its check: for six elements, differences between mean shifts were 0.32 V off, where 0.25 was allowed and predicting no change gives 0.44. That supports a large change's direction, and not its size. The other quantities are unchecked. No measured shift was compared for Ra. No measured shift was compared for Th.", "limits": "There is no silicon channel, gate metal or fixed charge, and the layer was put at the interface by hand. The potentials have no explicit long-range electrostatics. PET-MAD's energies favour large dipoles more than r²SCAN's do, so it probably exaggerates differences between layers. The slab's free faces can set its gap. The melt's height is fixed by an assumed volume for each oxide, which the added thickness mostly repeats.", "note": "This is one small glass. Its step scatters from glass to glass by 0.6 to 1.2 V, depending on the layer, so only the mean of many is a prediction. A state's shares are as the DFT code divides it among the atoms, and another division would give other shares.", "zero_of_the_shifts": "The blank only adds HfO₂ to HfO₂, which should shift nothing, yet its vacuum step lies 0.26 ± 0.05 V from that of the stack with no layer, for an unknown cause. So the zero of these shifts is unsure by about that much, and those from the blank were mostly more negative than the measured ones.", "threshold_shift_of_all_cells_V": {"mean": -0.759, "standard_error": 0.076, "cells": 128, "mean_from_the_stack_with_no_layer": -0.494}, "r2SCAN": {"vacuum_step_hafnia_less_silica_eV": -1.76, "slab_gap_eV": 3.829, "highest_filled_state_shares": {"O": 0.9, "Si": 0.04, "Hf": 0.0, "Ra": 0.06, "Th": 0.0}, "lowest_empty_state_shares": {"O": 0.52, "Si": 0.01, "Hf": 0.2, "Ra": 0.05, "Th": 0.22}, "threshold_shift_V": 0.116, "largest_force_left_eV_per_angstrom": 0.077, "dopants": {"Ra": {"effective_coordination_number": 6.23, "oxygen_bond_angstrom": 2.741, "share_of_its_oxygens_on_Si": 0.38, "share_of_its_oxygens_on_Hf": 0.77}, "Th": {"effective_coordination_number": 5.27, "oxygen_bond_angstrom": 2.307, "share_of_its_oxygens_on_Si": 0.62, "share_of_its_oxygens_on_Hf": 0.52}}, "Si_O_Si_bridges": 40, "oxygens_on_one_Si": 16, "O_O_bonds": 0}, "structure_from_the_learned_potentials": {"cell_angstrom": [10.5, 10.5, 30.0], "elements": "O Si Si O O Si Si O O Si O O Si O O O O O Si O O O O O O O O O Si O O Si O O O Si Si O O O Si O O O Si O O Si O O Si Si Si O Si O O O O Si O O Si Si Si O Si Si O O O O O O Hf O Hf Hf O O O O Hf Hf O Hf O O O O O O Hf Hf O O Hf Hf O O Hf O O Hf Hf O O O O Hf Hf O O Hf O O Hf O O O O O Hf O O Hf O Hf O Hf O O O O Hf O O O Hf O O O O Hf Ra O O O Ra O Th O Th O Th O O O Ra Th O Ra O O", "tags": "01110100000101101000111101010101000000001111011110100011100101011101100111221122212122111222121122112212222111121121112212121211122222121122112111111111111111111111", "positions_angstrom": [[0.079, 10.281, 7.789], [10.349, 9.586, 13.811], [2.849, 1.723, 17.629], [0.926, 3.916, 10.003], [1.404, 2.57, 7.586], [6.849, 2.979, 9.238], [5.028, 10.358, 7.154], [2.867, 2.865, 5.476], [10.083, 4.404, 7.809], [9.795, 4.608, 6.198], [2.537, 8.238, 8.558], [8.419, 1.334, 12.551], [1.362, 2.436, 5.964], [0.54, 7.813, 10.39], [4.288, 1.099, 10.641], [9.0, 10.304, 5.63], [8.955, 6.418, 9.713], [5.268, 10.115, 8.733], [1.043, 3.939, 8.385], [8.203, 4.44, 5.847], [8.94, 9.032, 9.289], [8.432, 5.035, 11.984], [2.688, 3.042, 16.641], [2.059, 9.955, 10.466], [4.459, 1.349, 6.85], [1.018, 8.394, 13.566], [0.972, 0.906, 5.574], [2.764, 7.663, 11.497], [0.024, 10.211, 6.152], [0.8, 4.71, 12.805], [4.045, 9.175, 6.621], [3.982, 3.69, 12.776], [6.815, 3.069, 7.63], [0.403, 8.743, 5.631], [2.076, 5.134, 7.991], [9.358, 0.05, 8.842], [3.682, 5.298, 8.213], [0.218, 3.483, 5.437], [10.279, 6.094, 5.748], [7.656, 1.917, 5.511], [8.054, 5.317, 10.493], [1.415, 0.981, 17.734], [0.389, 2.36, 12.005], [3.408, 9.475, 13.32], [0.621, 7.326, 6.371], [6.529, 5.968, 10.4], [0.009, 10.308, 15.231], [5.626, 0.4, 10.127], [6.187, 10.024, 11.411], [2.228, 7.192, 6.16], [2.67, 8.033, 13.097], [4.264, 2.882, 6.322], [7.805, 0.562, 6.376], [8.265, 0.832, 7.921], [9.789, 1.172, 11.743], [6.809, 1.48, 9.837], [8.098, 3.881, 9.703], [6.435, 10.212, 6.371], [4.238, 3.925, 7.579], [5.233, 5.048, 10.588], [4.31, 6.599, 7.459], [3.923, 5.546, 9.792], [3.308, 7.849, 7.169], [1.148, 3.762, 11.582], [2.052, 8.393, 10.146], [9.701, 0.915, 10.161], [7.058, 3.302, 6.059], [9.855, 7.667, 9.293], [5.535, 3.607, 9.949], [5.545, 3.432, 5.442], [0.199, 7.421, 7.955], [0.194, 0.033, 12.514], [7.048, 0.542, 20.95], [1.529, 5.208, 15.743], [4.221, 3.873, 23.037], [0.339, 3.876, 24.512], [5.948, 9.535, 20.382], [4.254, 2.191, 15.175], [5.636, 5.628, 22.554], [3.107, 5.623, 22.749], [2.781, 0.372, 24.56], [9.563, 7.483, 20.851], [6.885, 2.122, 24.137], [5.34, 5.538, 20.361], [8.358, 5.624, 22.749], [6.886, 9.122, 24.138], [1.871, 8.612, 19.849], [8.767, 6.434, 18.114], [9.296, 3.81, 20.895], [8.03, 7.372, 24.561], [5.59, 3.876, 24.509], [5.634, 2.126, 22.552], [9.83, 0.709, 17.198], [1.636, 9.121, 24.139], [5.708, 0.517, 18.814], [4.367, 3.838, 20.909], [1.635, 5.622, 24.14], [4.222, 7.374, 23.038], [3.918, 0.817, 16.75], [4.334, 8.81, 17.866], [1.635, 2.122, 24.137], [0.34, 0.376, 24.511], [4.599, 7.444, 20.716], [9.473, 3.873, 23.037], [9.472, 7.375, 23.038], [0.339, 7.378, 24.513], [0.385, 2.127, 22.554], [3.203, 7.047, 14.274], [4.309, 5.748, 18.617], [0.063, 9.152, 20.327], [9.137, 5.711, 20.024], [3.108, 9.122, 22.749], [9.959, 7.728, 16.228], [0.143, 6.063, 17.065], [8.031, 0.372, 24.56], [0.276, 5.176, 18.931], [8.314, 8.33, 17.399], [9.598, 4.871, 15.811], [2.78, 7.37, 24.562], [3.107, 2.125, 22.748], [6.786, 2.934, 19.68], [8.357, 9.124, 22.749], [5.855, 10.08, 17.061], [2.781, 3.872, 24.563], [9.771, 0.426, 20.909], [9.471, 0.374, 23.036], [4.327, 0.226, 20.954], [5.163, 1.95, 20.272], [5.821, 0.702, 15.187], [4.221, 0.374, 23.036], [5.589, 0.377, 24.51], [0.386, 5.628, 22.555], [8.358, 2.124, 22.747], [5.589, 7.376, 24.513], [3.333, 7.599, 18.978], [0.386, 9.126, 22.553], [5.195, 3.779, 15.973], [9.74, 2.239, 15.924], [6.886, 5.622, 24.139], [5.636, 9.126, 22.554], [9.28, 1.977, 18.642], [7.0, 8.663, 18.941], [8.031, 3.872, 24.562], [8.4, 1.969, 20.41], [2.21, 9.239, 16.081], [7.176, 5.594, 19.93], [2.742, 3.302, 11.751], [2.401, 1.598, 14.364], [9.39, 6.422, 13.653], [4.854, 4.876, 12.158], [6.96, 10.434, 13.368], [4.753, 2.287, 13.134], [2.727, 0.753, 12.064], [3.517, 2.175, 19.011], [3.644, 5.516, 16.058], [2.164, 6.908, 17.458], [9.91, 9.407, 18.432], [8.801, 9.128, 13.584], [7.626, 3.685, 17.087], [0.839, 3.266, 14.867], [7.958, 10.489, 16.978], [1.53, 3.324, 20.299], [3.342, 4.081, 14.209], [6.704, 8.416, 16.18]]}, "structure_after_r2SCAN": {"cell_angstrom": [10.5, 10.5, 30.0], "elements": "O Si Si O O Si Si O O Si O O Si O O O O O Si O O O O O O O O O Si O O Si O O O Si Si O O O Si O O O Si O O Si O O Si Si Si O Si O O O O Si O O Si Si Si O Si Si O O O O O O Hf O Hf Hf O O O O Hf Hf O Hf O O O O O O Hf Hf O O Hf Hf O O Hf O O Hf Hf O O O O Hf Hf O O Hf O O Hf O O O O O Hf O O Hf O Hf O Hf O O O O Hf O O O Hf O O O O Hf Ra O O O Ra O Th O Th O Th O O O Ra Th O Ra O O", "tags": "01110100000101101000111101010101000000001111011110100011100101011101100111221122212122111222121122112212222111121121112212121211122222121122112111111111111111111111", "positions_angstrom": [[0.079, 10.281, 7.789], [10.537, 9.595, 13.711], [3.075, 1.92, 17.471], [0.911, 3.933, 9.983], [1.404, 2.57, 7.586], [6.903, 3.018, 9.241], [5.028, 10.358, 7.154], [2.867, 2.865, 5.476], [10.083, 4.404, 7.809], [9.795, 4.608, 6.198], [2.537, 8.238, 8.558], [8.55, 1.27, 12.535], [1.362, 2.436, 5.964], [0.603, 7.948, 10.39], [4.352, 1.266, 10.502], [9.0, 10.304, 5.63], [9.108, 6.43, 9.862], [5.268, 10.115, 8.733], [1.043, 3.939, 8.385], [8.203, 4.44, 5.847], [8.947, 9.034, 9.303], [8.158, 5.06, 11.996], [2.967, 3.239, 16.497], [2.227, 10.016, 10.443], [4.459, 1.349, 6.85], [1.217, 8.422, 13.496], [0.972, 0.906, 5.574], [2.886, 7.678, 11.421], [0.024, 10.211, 6.152], [0.862, 4.764, 12.722], [4.045, 9.175, 6.621], [4.105, 3.868, 12.645], [6.815, 3.069, 7.63], [0.403, 8.743, 5.631], [2.076, 5.134, 7.991], [9.358, 0.05, 8.842], [3.682, 5.298, 8.213], [0.218, 3.483, 5.437], [10.279, 6.094, 5.748], [7.656, 1.917, 5.511], [8.051, 5.355, 10.464], [1.63, 1.196, 17.505], [0.53, 2.371, 11.959], [3.558, 9.572, 13.178], [0.621, 7.326, 6.371], [6.583, 6.077, 10.148], [0.192, 10.399, 15.087], [5.661, 0.454, 10.096], [6.17, 10.066, 11.38], [2.228, 7.192, 6.16], [2.839, 8.115, 12.996], [4.264, 2.882, 6.322], [7.805, 0.562, 6.376], [8.265, 0.832, 7.921], [9.915, 1.172, 11.716], [6.872, 1.514, 9.824], [8.165, 3.931, 9.656], [6.435, 10.212, 6.371], [4.238, 3.925, 7.579], [5.314, 5.167, 10.493], [4.31, 6.599, 7.459], [3.935, 5.571, 9.771], [3.308, 7.849, 7.169], [1.233, 3.798, 11.53], [2.132, 8.461, 10.136], [9.774, 0.937, 10.128], [7.058, 3.302, 6.059], [9.914, 7.701, 9.324], [5.611, 3.683, 9.955], [5.545, 3.432, 5.442], [0.199, 7.421, 7.955], [0.378, 0.04, 12.412], [7.35, 0.741, 20.727], [1.811, 5.385, 15.715], [4.481, 4.108, 22.793], [0.599, 4.11, 24.267], [6.218, 9.783, 20.145], [4.481, 2.393, 15.017], [5.896, 5.863, 22.31], [3.367, 5.858, 22.505], [3.041, 0.606, 24.316], [9.789, 7.721, 20.621], [7.144, 2.357, 23.893], [5.557, 5.792, 20.115], [8.618, 5.858, 22.505], [7.145, 9.356, 23.894], [2.116, 8.925, 19.675], [8.98, 6.701, 17.896], [9.528, 4.048, 20.658], [8.29, 7.606, 24.317], [5.85, 4.111, 24.265], [5.894, 2.36, 22.308], [10.057, 0.889, 16.956], [1.896, 9.355, 23.895], [5.95, 0.756, 18.621], [4.612, 4.088, 20.676], [1.895, 5.856, 23.896], [4.482, 7.608, 22.794], [4.178, 1.036, 16.633], [4.563, 9.017, 17.642], [1.895, 2.357, 23.893], [0.6, 0.61, 24.267], [4.826, 7.685, 20.506], [9.733, 4.108, 22.793], [9.732, 7.609, 22.794], [0.599, 7.612, 24.269], [0.645, 2.361, 22.31], [3.476, 7.177, 14.15], [4.493, 6.01, 18.401], [0.285, 9.392, 20.072], [9.351, 5.964, 19.775], [3.368, 9.357, 22.505], [10.096, 7.891, 15.92], [0.384, 6.328, 16.872], [8.291, 0.606, 24.316], [0.51, 5.463, 18.748], [8.534, 8.551, 17.078], [9.908, 5.022, 15.678], [3.04, 7.604, 24.318], [3.367, 2.359, 22.504], [7.028, 3.131, 19.433], [8.617, 9.358, 22.505], [6.072, 10.293, 16.893], [3.041, 4.107, 24.319], [10.037, 0.66, 20.671], [9.731, 0.608, 22.792], [4.607, 0.445, 20.73], [5.395, 2.192, 20.044], [6.015, 0.907, 15.02], [4.48, 0.608, 22.792], [5.849, 0.612, 24.266], [0.646, 5.862, 22.311], [8.618, 2.359, 22.503], [5.849, 7.611, 24.269], [3.525, 7.869, 18.774], [0.646, 9.361, 22.309], [5.453, 3.999, 15.779], [9.9, 2.377, 15.678], [7.146, 5.856, 23.895], [5.896, 9.361, 22.31], [9.523, 2.182, 18.403], [7.139, 8.916, 18.583], [8.291, 4.106, 24.318], [8.661, 2.208, 20.153], [2.521, 9.513, 15.833], [7.383, 5.802, 19.682], [2.846, 3.449, 11.651], [2.624, 1.708, 14.27], [9.473, 6.486, 13.451], [4.962, 5.089, 12.076], [7.085, 10.307, 13.363], [4.895, 2.481, 12.971], [2.878, 0.89, 11.998], [3.689, 2.356, 18.882], [3.911, 5.697, 15.936], [2.331, 7.247, 17.294], [10.106, 9.561, 18.178], [9.009, 9.119, 13.444], [7.883, 3.848, 16.851], [1.061, 3.475, 14.813], [8.172, 10.703, 16.754], [1.745, 3.617, 20.13], [3.483, 4.242, 14.087], [6.933, 8.728, 15.759]]}, "run_times": ["melt and quench of 2 cells with the learned potential PET-MAD, 64 runs (164 atoms): 2,146 to 8,077 s each on 4 vCPUs (AMD EPYC, Intel Xeon).", "r²SCAN relaxation, 128 runs (164 atoms): 296 to 2,464 s each on 16 vCPUs (AMD EPYC, Intel Xeon).", "HSE06 single point, 4 runs (164 atoms): 992 to 1,272 s each on 16 vCPUs (Intel Xeon)."]}